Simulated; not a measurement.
{"formula": "Na2In2GeS6", "space_group": "Cc", "property": "an insulator's quasiparticle gap, as photoemission measures it", "method": {"name": "G₀W₀, starting from the crystal as relaxed in r²SCAN+rVV10", "program": "dft", "settings": {"start": "PBE"}, "as_run": ["G₀W₀ from PBE, by the DFT code, on the structure that r²SCAN+rVV10 relaxed in the DFT code, with the screening's full dependence on frequency and without spin–orbit coupling or phonons."], "by_quantity": ["band gap, least direct gap: G₀W₀ from PBE"], "in_general": "One step of many-body perturbation theory corrects a starting functional's band edges for screened exchange and correlation. Excitons, phonons and spin–orbit coupling, which usually lower absorption edges, are left out. Started from r²SCAN it averaged 0.1 eV above 24 simple solids' measured gaps, and started from HSE06 0.3, scattering by 0.2. From r²SCAN, shallow filled d levels left gaps too narrow, by 1.4 eV in CuCl and 0.5 in ZnO, probably partly because our basis is incomplete. The DFT code calculates the quasiparticle levels. Our own scripts extrapolate them in plane waves and k-points, interpolate the corrections onto the crystal's denser bands, and for heavy atoms may estimate spin–orbit coupling from its effect in r²SCAN.", "caveats": ["One step of GW depends on its start. From PBE it usually leaves gaps too narrow, most with shallow filled d levels, or where it more than doubles PBE's gap."]}, "notes": ["G₀W₀ from PBE, by the DFT code, on the structure that r²SCAN+rVV10 relaxed in the DFT code, with the screening's full dependence on frequency and without spin–orbit coupling or phonons."], "structure": {"cell": {"a": 12.164, "b": 7.771, "c": 12.294, "beta": 109.05}, "sites": [["Na", "4a", 0, 0.0754, 0], ["Na", "4a", 0.2203, 0.3023, 0.6684], ["In", "4a", 0.0396, 0.4184, 0.3131], ["In", "4a", 0.3543, 0.0649, 0.0073], ["Ge", "4a", 0.2927, 0.2241, 0.2538], ["S", "4a", 0.02, 0.2758, 0.4832], ["S", "4a", 0.2156, 0.0022, 0.8099], ["S", "4a", 0.2173, 0.2526, 0.0655], ["S", "4a", 0.251, 0.4558, 0.3399], ["S", "4a", 0.4169, 0.1965, 0.626], ["S", "4a", 0.4843, 0.2294, 0.3021]], "relaxed_in": "r²SCAN+rVV10", "starting_structure": "a measured one from the Crystallography Open Database"}, "values": {"band_gap_by_G₀W₀_from_PBE_in_eV": 3.74, "least_direct_gap_by_G₀W₀_from_PBE_in_eV": 3.74, "excess_of_the_least_direct_gap_over_the_band_gap_by_G₀W₀_from_PBE_in_eV": 0}, "notes_on_the_results": {"notes": ["Band gap by G₀W₀: 3.74 eV, direct, at Γ. Other k-points, in another valley or along a flat band, lie so near an edge in energy that whether the gap is direct is too close to tell. Taken at face value, the valence band is 0.02 eV lower at a point near k = (0, 0.33, 0) than at Γ. Here k is in the reciprocal axes of the conventional cell.", "In PBE, G₀W₀'s two edge states lie 2.33 eV apart. With bare exact exchange in place of PBE's exchange and correlation they would lie 9.3 eV apart, so screening takes back 5.5 eV. The quasiparticles' weights Z are 0.75 at the top and 0.80 at the bottom.", "Convergence: 15 k-points, with the screening and the empty bands cut off at 100 eV, give an unconverged 3.59 eV. Extrapolating the mesh, from 4 and 15 points, changes that by +0.03 eV. Extrapolating the basis, by runs with harder PAW files and cutoffs of up to 260 eV on a coarser mesh, and by a remainder that is fitted to higher cutoffs in small cells, changes it by +0.11 eV. The numerical error is about ±0.06 eV, mostly from the basis.", "Spin–orbit coupling changes r²SCAN's gap by under 0.02 eV."], "on_the_method": {"caveats": ["The numerical error is about ±0.06 eV, mostly from the basis."], "uncertainty_of_the_calculation": {"band gap": "0.06 eV"}}}, "run_times": {"this_calculation": ["G₀W₀@PBE quasiparticle energies with their ground state, 3 runs (22 atoms): from 1.7 min (2 k-points, 1,452 bands, 105 eV screening cutoff) to 7.5 min (2 k-points, 2,753 bands, 165 eV screening cutoff) on 16 vCPUs (AMD EPYC), summing to 12 min.", "G₀W₀@PBE quasiparticle energies with their ground state, 2 runs (22 atoms): 9.4 min (15 k-points, 1,341 bands, 100 eV screening cutoff) and 11 min (2 k-points, 5,339 bands, 260 eV screening cutoff) on 60 vCPUs (AMD EPYC).", "G₀W₀@PBE quasiparticle energies with their ground state (22 atoms, 2 k-points, 1,341 bands, 100 eV screening cutoff): 3.4 min on 4 vCPUs (AMD EPYC).", "r²SCAN+rVV10 single point with band energies (22 atoms, 24 k-points, bands at 5 k-points): 11 s on 16 vCPUs (Intel Xeon).", "r²SCAN single point (22 atoms, 24 k-points): 22 s on 4 vCPUs (AMD EPYC).", "r²SCAN single point (22 atoms, 75 k-points): 23 s on 16 vCPUs (AMD EPYC).", "r²SCAN single point with band energies (22 atoms, 24 k-points, bands at 54 k-points): 17 s on 16 vCPUs (AMD EPYC).", "r²SCAN single point with band energies, 2 runs (22 atoms, 24 k-points): 14 s (bands at 1 k-point) and 23 s (bands at 5 k-points) on 4 vCPUs (AMD EPYC).", "r²SCAN+SOC single point with band energies (22 atoms, 24 k-points, with a search for the band edges over many further k-points): 77 s on 16 vCPUs (Intel Xeon).", "Together these used 25 vCPU-hours."]}}